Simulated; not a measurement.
{"fragment": "CH3CH(CH2)OH", "formula": "C3H7O", "face": "Ru(0001)", "about": "Part of a network of reactions for the thermal atomic layer deposition of Ru on itself. The slab was cut from the crystal at rev-vdW-DF2's lattice (a = 2.711, c = 4.276 Å), and is 6.4 Å thick, with its lowest 50% of atoms held. In rev-vdW-DF2's tests of this slab with Cl, CO and an adatom, a finer k-mesh than the energies' moved an energy of adsorption by up to 0.01 eV (0.5%), a wider cell (where the site was the same) by 0.01 eV (0.6%), and more held layers by 0.07 eV (3.3%), where the percentages are of those energies' mean size.", "method": "Plane-wave PAW DFT. rev-vdW-DF2 made the structures and vibrations, from starts that learned potentials proposed, and r²SCAN+rVV10, optB88-vdW and RPBE are single points on those structures. optB88-vdW is close kin to rev-vdW-DF2, so their agreement shows little, and RPBE has no dispersion, so it binds large fragments too weakly. A star marks what is adsorbed. Each fragment is alone in its cell on a clean face, where a film that grows is crowded and rough. Energies are electronic, with no zero-point energy unless they say so. The slab is Ru64, with its lowest 32 atoms held, in a cell of 1.02 nm² by 25 Å, with a dipole correction. Its k-mesh is 2×2 shifted for structures and 3×3 shifted for energies, which are extrapolated from a Gaussian smearing of 0.2 eV. Each energy had a search for lower electronic states. rev-vdW-DF2's also tested for a magnet, and the other methods have spin only where it found one. Free molecules and solids were relaxed in rev-vdW-DF2 too, in cells and meshes of their own, and each method has one cutoff for them and the slab. Atoms count as bonded within 1.22 times the sum of their covalent radii plus 0.1 Å, and hollows of different stacking aren't told apart. Wavenumbers are with the slab held still, so by the reduced mass the stretch of a bond to one of its atoms is too low, by up to about half where that atom is much the lighter.", "search": "The learned potential PET-MAD relaxed 112 starts, which were made by docking it at random sites. It then tried 64 changes to the lowest. Another learned potential relaxed 144 more starts. DFT relaxed 5 of the proposed structures.", "known_errors": ["Against 9 binding energies of H, O and small molecules on Ru, Rh and Ir, derived from measurements, the mean absolute error was 0.33 eV (29% of the mean size) in rev-vdW-DF2, 0.49 (43%) in r²SCAN+rVV10, 0.33 (29%) in optB88-vdW and 0.29 (25%) in RPBE. In rev-vdW-DF2, all of them were too strong. RPBE's error is mostly that of NH₃ and two alkanes, which it binds too weakly or not at all. In rev-vdW-DF2, 7 differences between them of over 0.2 eV (0.61 on average) were 25% off, and 100% had the right sign. So rev-vdW-DF2 missed our pass mark (0.2 eV and 25%, with differences under 50% off and 85% right in sign). Trends between faces are barely tested. No measured case had a halogen, a precursor or a large ligand, or was on Mo or a compound.", "A random 75 early fragments were searched again, about three times as hard and from another seed. In rev-vdW-DF2 that found a state over 0.1 eV lower (3% of a mean formation energy) in 6 of them, by at most 0.8 eV. The larger ones among them had had about 50 to 65 starts on PET-MAD, where later ones have 112."], "first_starts_that_became_something_else_on_PET-MAD": {"CH3C(CH2)OH* + H*": 1, "CH3CHCH2* + OH*": 1}, "formation_energy_eV": {"reaction": "3 CH4(g) + H2O(g) → CH3CH(CH2)OH* + 3.5 H2(g)", "rev-vdW-DF2": 1.6, "r²SCAN+rVV10": 1.63, "optB88-vdW": 1.62, "RPBE": 3.16, "range": "1.56 eV, 78% of their mean size (0.03 eV without RPBE)", "signs": "agree"}, "in_rev-vdW-DF2": {"bonded": "C to 2 Ru; H to 1 Ru; O to 1 Ru", "bonds_to_the_slab_Å": {"C1–Ru(s)": [2.18, 2.44], "H3–Ru(s)": [1.97], "O10–Ru(s)": [2.2]}, "own_bonds_Å": {"C1–H3": 1.16, "C1–C4": 1.52, "C4–C6": 1.52, "C4–O10": 1.47}, "bader_charge_e": -0.24, "bader_charges_e": {"C1": -0.25, "C4": 0.43, "C6": 0.02, "O10": -1.05}, "work_function_eV": {"clean": 5.3, "with_it": 4.25}, "d_band_centre_of_the_bonded_atoms_when_clean_eV": -1.46, "largest_move_of_a_slab_atom_Å": 0.07, "wavenumbers_cm-1": "67 92 103 185 212 242 255 391 459 479 529 638 796 893 954 1028 1047 1092 1180 1199 1297 1314 1357 1373 1436 1439 2339 2918 2933 2940 3010 3024 3577", "poses_and_their_eV_above_it_on_the_structures_mesh": [["C to 2 Ru; H to 1 Ru; O to 1 Ru", 0.0], ["C to 1 Ru; O to 1 Ru", 0.06]], "structure_Å": "C1 0.00 0.00 1.92; H2 0.30 -0.94 2.42; H3 -1.16 -0.10 1.95; C4 0.32 1.17 2.84; H5 1.41 1.30 2.90; C6 -0.29 1.04 4.23; H7 -0.07 1.93 4.85; H8 -1.38 0.91 4.17; H9 0.14 0.16 4.75; O10 -0.25 2.37 2.21; H11 0.17 3.17 2.57; Ru(s) -1.53 0.09 0.03; Ru(s) 1.11 0.08 0.05; Ru(s) -0.19 2.47 0.01"}, "run_times": ["a search for a fragment's poses with the learned potential PET-MAD (75 atoms): 525 s on 16 vCPUs (AMD EPYC).", "relaxations with a learned potential, and not DFT (75 atoms): 25 s on one shared H100.", "rev-vdW-DF2 relaxation of a slab, 6 runs (64 to 75 atoms): 29 to 195 s each on 16 vCPUs (AMD EPYC).", "rev-vdW-DF2 single point on a slab, with a search for lower electronic states, 3 runs (64 to 75 atoms): 18 to 339 s each on 16 vCPUs (AMD EPYC).", "r²SCAN+rVV10 single point on a slab, with a search for lower electronic states, 2 runs (64 to 75 atoms): 115 to 189 s each on 16 vCPUs (AMD EPYC).", "optB88-vdW single point on a slab, with a search for lower electronic states, 2 runs (64 to 75 atoms): 35 to 82 s each on 16 vCPUs (AMD EPYC).", "RPBE single point on a slab, with a search for lower electronic states, 2 runs (64 to 75 atoms): 31 to 69 s each on 16 vCPUs (AMD EPYC).", "rev-vdW-DF2 force constants of an adsorbate by finite differences in the DFT code, 2 runs (75 atoms): 556 to 761 s each on 16 vCPUs (AMD EPYC)."]}